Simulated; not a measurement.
{"film": "Mo", "face": "Mo(111)", "precursor": "Mo(N(CH3)2)4", "co_reactants": ["Al(CH3)3"], "about": "A calculated cycle of thermal atomic layer deposition (ALD), in growth on one face of the film itself, so it says nothing of nucleation on another material. Its values are calculated, and use a measurement only where they say so. The precursor and the process may never have been tried, and volatility wasn't calculated. * marks an adsorbed species, (g) a gas and (s) a solid. Formulas show which atoms are joined, and no multiple bonds.", "caveat": "In rev-vdW-DF2's tests of this slab with Cl, CO and an adatom, a finer k-mesh than the energies' moved an energy of adsorption by up to 0.03 eV (1.5%), a wider cell (where the site was the same) by 0.010 eV (0.6%), and more held layers by 0.06 eV (3.7%), where the percentages are of those energies' mean size.", "series": ["Thermal ALD on Mo(111) with Al(CH3)3, in which the metal's precursor changes", "Thermal ALD on Mo(111) from Mo(N(CH3)2)4, in which the co-reactant changes", "Thermal ALD from Mo(N(CH3)2)4 and Al(CH3)3, in which the film or its face changes"], "conditions": "Mo(N(CH3)2)4 at 10 Pa for 2 s, then Al(CH3)3 at 100 Pa for 10 s, each followed by 5 s in vacuum. Single Al(CH3)3 units are in equilibrium with larger molecules, which are taken to land as such units with no barrier.", "method": {"slab": "The slab was cut from the crystal at rev-vdW-DF2's lattice (a = 3.149 Å), and is 9.7 Å thick, with its lowest 50% of atoms held. In rev-vdW-DF2 its surface energy is 8% above that of the lowest face that was tried, (110).", "dft": "Plane-wave PAW DFT in our DFT code. Each adsorbed fragment and each step was calculated alone on a slab about 11 to 14 Å wide. Learned potentials proposed poses and paths, and rev-vdW-DF2 gave the structures and the adsorbates' harmonic vibrations. r²SCAN+rVV10, optB88-vdW and RPBE are single points on those. optB88-vdW is close kin to rev-vdW-DF2, so their agreement shows little. RPBE has no dispersion, and can leave a molecule unbound on those structures, which acts as a false barrier to its landing, so its kinetics means little for bulky precursors.", "network": "The steps were listed by rule: the loss of each ligand, the scissions of small fragments, chosen transfers of H and of ligands, and the ways to volatile products. A step outside that list may be faster. A metal complex or silane that any of our cycles doses is taken only in the pose in which it lands, even where a step makes it on the face. Some have a form that is lower by 0.2 to about 2 eV, so such a step can be far too slow. A larger ligand breaks down only by the one or two routes that a rough search with the learned potential PET-MAD found easiest, and takes H in one order. That choice matters: for one Ru precursor, adding other cycles' carbon fragments cut the growth 7 to 600 times, and the precursor's own deposition thousands of times. The co-reactant by itself runs on all this cycle's steps, which depend on the precursor's ligands, so its own deposit, and whether growth counts as self-limited, can differ greatly between cycles on one face.", "rates": "Harmonic transition-state theory, on the adsorbates' own modes less a saddle's lowest, with those under 50 cm⁻¹ raised to that, and ideal gases with their full entropy. There's no tunnelling, and equivalent paths count once. Diffusion and a molecule's landing in its adsorbed state are assumed to have no barrier. An atom joins or leaves a solid, with no barrier, as a bare adatom. On a flat face a lone one usually lies well above the solid, so the last ligand may leave more easily at a real step or island. A metal atom can also do so with one of the face's O, as at a kink, and in a further run with one halogen. Either can give etching, which may or may not be real. Where DFT's layers of a compound film's own elements, or of Al or Zn, gather into islands, atoms also pass straight between those and the solids, which can speed etching as well as growth, though a step's values are a lone adatom's. Other atoms first have to leave theirs.", "simulation": "Our own mean-field rate equations, with 15 sites a nm² and nothing fitted to measurements, ran from the clean face for up to 100 cycles. Residues can go on building up for thousands, so even a growth that isn't marked as still changing may later fall, or stop. By-products never return, one with a metal, Si or B but no C or H leaves no faster than its vapour pressure in that functional allows (where it isn't also a reactant, and the calculated solids and 100 Pa of O2 can make it up; RPBE's is often many powers of ten above the others', and can give false etching), and the face keeps its structure. In a cycle, residues stay on top and block the face, and a solid that their chemical potentials favour is only noted. The precursor was also run by itself, on the steps that all its cycles on this face share, and once more with its metal's carbides, nitrides, oxides and phosphides free to grow and one atomic layer of the film within reach. Any carbon of its own can also become graphite, with no barrier, in a third such run, and in no other. In those three its own O, and its N except on a nitride, are crowded as its other fragments are. No other solid has a surface of its own, so the model can miss the growth of an oxide that ends a real window. The cycles ended sooner only where they repeated exactly, or were very slow to integrate. Any others are marked as still changing if their deposit varied by over 5% plus 0.005 atoms a nm² in the last 30, unless they swing. A swing's mean can depend on the time steps. Bare foreign adatoms that are under 1e-20 a site name no solid, unless the face also holds islands of them, or bare carbon chains.", "crowding": "A fragment's binding weakens as in DFT's layers of it, or of one with the same two or more atoms other than H, and steeply beyond the densest, which a small cell can make too sharp for a large ligand. Any other, and NH3, is raised by the layer's spreading pressure times its van der Waals footprint, and if it's volatile by at most its binding. Any attraction in DFT's layers is left out, unless single atoms gather into islands. A gas with a calculated vapour pressure counts as volatile above 1e-4 Pa, a sharp switch that can itself start or stop the growth. Only this cycle's own layers lend their curves, so another cycle on this face may crowd the same fragment differently. A molecule that may lie on top of the layer takes almost no room, so one that evaporates slowly can pile up past a layer. A metal complex's saddle is raised as its reactants are, and any other by the mean of its two sides. There are no hydrogen bonds between unlike species, so NH3 and H2O are hindered too much. In 5678 of our rev-vdW-DF2 calculations of a fragment or a saddle in a layer of another, made after this rule was chosen, the mean rise was 0.52 eV, and 0.80 eV by this rule, whose mean error was 0.50 eV (77% of the rises' mean size). 40% of those layers were of O, CO, Cl or F, and 75% on pure metals. A full layer can jam, since a step's products need their whole size in it, which can give a false lack of growth. Growth can be very sensitive to those sizes: making one residue 7% smaller cut one cycle's a hundredfold, and giving fragments that differ only in H their own sizes, in place of one, moved some onsets by over 200 K, in several functionals alike. The model also assumes that H crowds only H, that bare metal atoms crowd only each other, that a co-reactant's own O, N, halogen, Si, B, Al or Zn species crowd only each other (but for O beside a halide or oxide precursor), and that all the rest crowd each other. In DFT's layers those groups do crowd each other. The assumption stands in for a real layer's defects and for reactions on top of it, so the groups' amounts can add up to more than a real face holds. One further run has a single group. Where a layer was calculated in two cells, and its lone fragment binds more strongly in the wider one than in the narrower, that gain is left out, as is any smaller repulsion."}, "checks_against_measurements": ["This model missed our pass mark against published processes (70% of each outcome right, and temperatures within 50 K, better than guessing their median and 75% in order). So did an earlier version, whose cases guided its changes. It ran at its own doses, on flat faces, and is fitted to no case, but wasn't built blind to any. Growth counted, self-limited or not, at any temperature that the paper tried, unless one foreign solid stayed favoured. The figures are rev-vdW-DF2's. Its new cases are too few for a pass. Of 6 processes that grew the metal, it grew it in 3, but all of those are just old cases with one more dose. In 6 that grew an oxide or a nitride, it grew no metal, but nothing else either. For 7 precursors, its temperatures of decomposition were a mean 219 K from the published ones (42% of the absolute temperature; +162 K with its sign), or 120 K (23%; +40 K) if their carbon can become graphite, against 85 K for guessing their median. Many of the published ones are only upper bounds, and one is disputed. On the old cases, which are no test of the changes, it grew the metal in 19 of the 24 that did (RPBE in 4, and rev-vdW-DF2 in 2 if every adsorbate crowds every other), and wrongly in 3 of the 11 that didn't. It was off by 78 K (16%; +58 K) in 18 lowest reported temperatures of growth, against 47 K for guessing, and by 267 K (50%; +255 K) in 8 of decomposition, or 126 K (24%; +37 K) with graphite, against 86 K. Temperatures outside 50 to 650 °C count as those ends, and without graphite 9 of the 15 precursors didn't decompose below 650 °C. Most of the processes that grew the metal burn the ligands of Ru, Rh or Ir, and none confirms the model's growth from a chloride, or of a silicide or an aluminide.", "The model also missed our pass mark on published processes for Co, Cu, Ni, Pt, W and four nitrides, with no silicide or aluminide among them. They were listed beforehand, but the model was then changed after runs on closely related cycles, and a few weren't calculated. In rev-vdW-DF2 it grew the metal in 13 of 15 that did (7 if every adsorbate crowds every other, and 4 in RPBE), though two of those were only a Cu precursor's own decomposition. The count stayed at 13 until more of nitrogen's steps were added, which made it 14, but that came after these results had been seen, so the gain is no test. It grew the metal in just 2 of 12 more that had been set aside as poorer tests. It grew a conducting nitride in 2 of 10 that did, and only from 450 °C. Of 28 that gave an oxide, another nitride or nothing, it wrongly grew the conductor in 11 (4 with that crowding), and nothing in 14. With O₂ or O₃ as the only co-reactant, all 12 processes of Co, Cu, Ni and W really gave oxides, but it gave the metal in 7. It was off by a mean 122 K (23% of the absolute temperature; +89 K with its sign) in 11 lowest reported temperatures of growth, most of all on the nitrides, against 79 K for guessing their median. In 11 temperatures of decomposition, many only bounds and none on Cu or Ni, it was off by 264 K (51%; +264 K), or 135 K (26%; +84 K) with graphite, against 66 K. Those figures count as 650 °C the 2 that didn't grow below that, and the 7 that didn't decompose (1 with graphite).", "Against the tabulated enthalpies of 26 whole reactions of 12 precursors (halides, carbonyls and RuO₄), for each molecule of precursor, the mean absolute error was 1.57 eV (47% of the mean size) in rev-vdW-DF2, 1.59 (47%) in r²SCAN+rVV10, 1.94 (57%) in optB88-vdW and 1.76 (52%) in RPBE. Every one was too far uphill in every method, so the methods' spread doesn't show this error. VASP repeated three of them in all but RPBE, and was a further 0.05 to 0.36 eV uphill (2% to 13% of the error). In rev-vdW-DF2, 93 differences between them of over 0.3 eV (5.1 on average) were 15% off, and 95% had the right sign. So rev-vdW-DF2 missed our pass mark (0.5 eV and 15%). For 3 that burn two precursors' ligands, the mean absolute error was 5.53 eV (8.9% of the mean size) in rev-vdW-DF2, 4.46 (7.1%) in r²SCAN+rVV10, 5.67 (9.1%) in optB88-vdW and 4.88 (7.8%) in RPBE. So rev-vdW-DF2 missed our pass mark (the same).", "Against 15 barriers of small molecules on Ru, Rh, Ir and NiAl, derived from measurements (three are those of functionals that match molecular beams, one of them RPBE), the mean absolute error was 0.41 eV (46% of the mean size) in rev-vdW-DF2, 0.50 (55%) in r²SCAN+rVV10, 0.35 (39%) in optB88-vdW and 0.16 (18%) in RPBE. On average rev-vdW-DF2 put the 7 from the gas 0.56 eV (77%) too low, the 5 splittings on the surface 0.29 eV (31%) too low and the 3 recombinations 0.28 eV (22%) too high. In rev-vdW-DF2, 29 differences between them of over 0.2 eV (0.87 on average) were 58% off, and 86% had the right sign. So rev-vdW-DF2 missed our pass mark (0.2 eV and 25%, with differences under 50% off and 85% right in sign). RPBE met it. Trends between faces are barely tested. No measured case had a halogen, a precursor or a large ligand, or was on Mo or a silicide.", "Against 9 binding energies of H, O and small molecules on Ru, Rh and Ir, derived from measurements, the mean absolute error was 0.33 eV (29% of the mean size) in rev-vdW-DF2, 0.49 (43%) in r²SCAN+rVV10, 0.33 (29%) in optB88-vdW and 0.29 (25%) in RPBE. In rev-vdW-DF2, all of them were too strong. RPBE's error is mostly that of NH₃ and two alkanes, which it binds too weakly or not at all. In rev-vdW-DF2, 7 differences between them of over 0.2 eV (0.61 on average) were 25% off, and 100% had the right sign. So rev-vdW-DF2 missed our pass mark (0.2 eV and 25%, with differences under 50% off and 85% right in sign). Trends between faces are barely tested. No measured case had a halogen, a precursor or a large ligand, or was on Mo or a compound."], "this_network": {"fragments": 56, "steps": {"with a saddle": 88, "with an estimated top": 1, "left out for want of a value": 1}, "layers": 14, "left_out": ["Mo(N(CH3)2)4* + H* → Mo(N(CH3)2)3* + HN(CH3)2*"]}, "how_steps_are_given": "Each functional's list is the reaction energy and the barrier (electronic, in eV), and log10 of the rate constant per second at 200, 300 and 400 °C. All are for the bare face, and count from reactants that lie apart, so crowding changes them. A rate is the constant times each reactant's coverage, and a landing's is for one site at its dose's pressure. The bonds and the prefactor are rev-vdW-DF2's, and the prefactor goes with the electronic barrier at 300 °C. The lists of fastest steps rank only scissions, chosen transfers and desorption, and not additions or most other reverse steps, which may be faster.", "cycle": {"simulation": "rev-vdW-DF2's at 400 °C", "outcome": "no growth of Mo, with solid C favoured", "route": "A closed route for one unit of film, which doesn't run at any useful rate. It's pieced together from the commonest steps in any of that simulation's cycles, with a preference for taking up a co-reactant and for ordinary by-products. On balance this route takes up no Al(CH3)3.", "net": {"reaction": "Mo(N(CH3)2)4(g) → Mo(s) + 4 CH3NCH2(g) + 2 H2(g)", "electronic energy, and free energy at 200, 300 and 400 °C with each gas at 1 bar, in eV": {"rev-vdW-DF2": [3.22, -0.96, -1.69, -2.42], "r²SCAN+rVV10": [3.72, -0.46, -1.19, -1.92], "optB88-vdW": [3.36, -0.82, -1.55, -2.29], "RPBE": [2.34, -1.84, -2.57, -3.31]}, "agreement": "The functionals agree on the sign at 300 °C, where they differ by up to 1.38 eV, or 79% of its mean size.", "by_other_methods": {"about": "Enthalpy at 298 K, partly from measurement. The gases and the solid's free atoms are in each method, in Gaussians, with rev-vdW-DF2's vibrations. The atoms condense by their elements' measured enthalpies of sublimation (CRC Handbook, 2000), and a compound forms from its elements in rev-vdW-DF2. It has no spin–orbit coupling, whose lowering of a heavy atom would put deposition further downhill. No rate or simulation uses it. Against the tabulated enthalpies of 12 reductions of gaseous halides and oxides by H₂, the mean absolute error was 0.46 eV (20% of the mean size) in ωB97M-V, 0.55 (23%) in ωB97M(2) and 0.35 (15%) in CCSD(T). So ωB97M-V missed our pass mark (0.5 eV and 15%). On the 26 reactions by which the slabs' methods were checked, the mean absolute error was 0.72 eV (21% of the mean size) in ωB97M-V, 0.85 (25%) in ωB97M(2) and 0.32 (9.4%) in CCSD(T). On the 3 that burn ligands, the mean absolute error was 1.68 eV (2.7% of the mean size) in ωB97M-V, 1.68 (2.7%) in ωB97M(2) and 0.32 (2.1%) in CCSD(T) (on the 1 that gave a value). No scored case had Rh or Ir.", "enthalpy_at_25_°C_eV": {"CCSD(T)": 1.97, "ωB97M-V": 1.88, "ωB97M(2)": 2.33}}}, "doses": [{"dose": "Mo(N(CH3)2)4", "sum": "Mo(N(CH3)2)4(g) → Mo(s) + 4 CH3NCH2(g) + 2 H2(g)", "steps": [{"step": "Mo(N(CH3)2)4(g) → Mo(N(CH3)2)4*", "rev-vdW-DF2": [-3.58, 0.0, 3.7, 3.6, 3.6], "r²SCAN+rVV10": [-4.0, 0.0, 3.7, 3.6, 3.6], "optB88-vdW": [-3.58, 0.0, 3.7, 3.6, 3.6], "RPBE": [-0.41, 0.0, -1.1, -1.6, -2.0]}, {"step": "Mo(N(CH3)2)4* → Mo(N(CH3)2)3* + N(CH3)2*", "rev-vdW-DF2": [-3.11, 0.01, 12.4, 12.4, 12.5], "r²SCAN+rVV10": [-3.28, 0.02, 12.3, 12.4, 12.4], "optB88-vdW": [-3.07, 0.0, 12.5, 12.6, 12.6], "RPBE": [-3.34, 0.0, 12.9, 12.9, 12.8], "bonds_at_the_saddle": "Mo–N 2.57 Å", "log10_prefactor": 12.6}, {"step": "Mo(N(CH3)2)3* → Mo(N(CH3)2)2* + N(CH3)2*", "rev-vdW-DF2": [-0.51, 0.08, 12.1, 12.3, 12.3], "r²SCAN+rVV10": [-0.63, 0.09, 12.0, 12.1, 12.3], "optB88-vdW": [-0.45, 0.07, 12.2, 12.4, 12.4], "RPBE": [-0.52, 0.0, 13.0, 13.0, 13.0], "bonds_at_the_saddle": "Mo–N 2.74 Å", "log10_prefactor": 13.0}, {"step": "Mo(N(CH3)2)2* → Mo(CH3NCH2)(N(CH3)2)* + H*", "rev-vdW-DF2": [-0.17, 0.47, 9.4, 10.0, 10.5], "r²SCAN+rVV10": [-0.28, 0.49, 9.1, 9.8, 10.3], "optB88-vdW": [-0.06, 0.55, 8.6, 9.3, 9.9], "RPBE": [0.01, 0.57, 8.3, 9.1, 9.7], "bonds_at_the_saddle": "C–H 1.57 Å", "log10_prefactor": 14.1}, {"step": "Mo(CH3NCH2)(N(CH3)2)* → Mo(N(CH3)2)* + CH3NCH2*", "rev-vdW-DF2": [-0.05, 0.63, 6.5, 7.7, 8.6], "r²SCAN+rVV10": [-0.04, 0.69, 5.9, 7.2, 8.2], "optB88-vdW": [-0.08, 0.55, 7.3, 8.4, 9.2], "RPBE": [-0.04, 0.48, 8.2, 9.1, 9.8], "bonds_at_the_saddle": "Mo–N 2.76 Å", "log10_prefactor": 13.3}, {"step": "Mo(N(CH3)2)* → Mo(CH3NCH2)* + H*", "rev-vdW-DF2": [-0.02, 0.55, 8.1, 8.9, 9.5], "r²SCAN+rVV10": [-0.1, 0.54, 8.2, 9.0, 9.6], "optB88-vdW": [0.04, 0.63, 7.2, 8.2, 8.9], "RPBE": [0.2, 0.62, 7.4, 8.3, 9.0], "bonds_at_the_saddle": "C–H 1.56 Å", "log10_prefactor": 13.8}, {"step": "Mo(CH3NCH2)* → Mo* + CH3NCH2*", "rev-vdW-DF2": [-0.06, 0.65, 6.1, 7.4, 8.3], "r²SCAN+rVV10": [-0.03, 0.71, 5.5, 6.8, 7.8], "optB88-vdW": [-0.06, 0.61, 6.5, 7.7, 8.5], "RPBE": [0.01, 0.52, 7.5, 8.5, 9.2], "bonds_at_the_saddle": "Mo–N 2.76 Å", "log10_prefactor": 13.1}, {"step": "N(CH3)2* → CH3NCH2* + H*", "times": "2", "rev-vdW-DF2": [-0.3, 0.61, 7.2, 8.2, 8.8], "r²SCAN+rVV10": [-0.33, 0.66, 6.7, 7.7, 8.5], "optB88-vdW": [-0.26, 0.68, 6.5, 7.6, 8.4], "RPBE": [-0.24, 0.64, 6.9, 7.9, 8.6], "bonds_at_the_saddle": "C–H 1.55 Å", "log10_prefactor": 13.6}, {"step": "CH3NCH2* → CH3NCH2(g)", "times": "4", "rev-vdW-DF2": [2.32, 2.32, -6.8, -2.6, 0.3], "r²SCAN+rVV10": [2.57, 2.57, -9.5, -4.8, -1.5], "optB88-vdW": [2.28, 2.28, -6.5, -2.3, 0.6], "RPBE": [1.31, 1.31, 4.0, 6.3, 7.9], "log10_prefactor": 17.8}, {"step": "2 H* → H2*", "times": "2", "rev-vdW-DF2": [0.9, 1.0, 2.9, 4.7, 6.0], "r²SCAN+rVV10": [1.05, 1.12, 1.6, 3.7, 5.1], "optB88-vdW": [0.91, 1.03, 2.6, 4.5, 5.8], "RPBE": [0.9, 1.0, 2.9, 4.7, 6.0], "bonds_at_the_saddle": "H–H 1.21 Å", "log10_prefactor": 13.5}, {"step": "H2* → H2(g)", "times": "2", "rev-vdW-DF2": [0.22, 0.22, 12.4, 12.7, 12.9], "r²SCAN+rVV10": [0.3, 0.3, 11.6, 12.0, 12.3], "optB88-vdW": [0.19, 0.19, 12.8, 13.0, 13.1], "RPBE": [0.03, 0.03, 13.0, 13.1, 13.1], "log10_prefactor": 14.7}, {"step": "Mo* → Mo(s)", "reaction_energy_eV": {"rev-vdW-DF2": -0.21, "r²SCAN+rVV10": -0.24, "optB88-vdW": -0.19, "RPBE": -0.17}}]}]}, "competing_reactions": {"fastest_steps_of_each_reactant_and_ligand": {"Mo(N(CH3)2)4*": [{"step": "Mo(N(CH3)2)4* → Mo(N(CH3)2)3* + N(CH3)2*", "values": "as above"}, {"step": "Mo(N(CH3)2)4* → Mo(CH3NCH2)(N(CH3)2)3* + H*", "rev-vdW-DF2": [-1.06, 0.31, 11.3, 11.5, 11.7], "r²SCAN+rVV10": [-1.22, 0.33, 11.1, 11.4, 11.5], "optB88-vdW": [-0.95, 0.33, 11.2, 11.4, 11.6], "RPBE": [-0.78, 0.28, 11.7, 11.8, 11.9], "bonds_at_the_saddle": "C–H 1.52 Å", "log10_prefactor": 14.3}, {"step": "Mo(N(CH3)2)4* → Mo(N(CH3)2)4(g)", "rev-vdW-DF2": [3.58, 3.58, -16.0, -9.5, -4.9], "r²SCAN+rVV10": [4.0, 4.0, -20.5, -13.2, -8.1], "optB88-vdW": [3.58, 3.58, -16.0, -9.5, -4.9], "RPBE": [0.41, 0.41, 13.0, 13.1, 13.1], "log10_prefactor": 22.0}], "Al(CH3)3*": [{"step": "Al(CH3)3* → Al(CH3)2* + CH3*", "rev-vdW-DF2": [0.03, 0.44, 8.3, 9.0, 9.6], "r²SCAN+rVV10": [0.02, 0.44, 8.3, 9.0, 9.6], "optB88-vdW": [0.05, 0.47, 8.0, 8.8, 9.4], "RPBE": [0.05, 0.52, 7.4, 8.3, 9.0], "bonds_at_the_saddle": "Al–C 2.61 Å", "log10_prefactor": 12.9}, {"step": "Al(CH3)3* → Al(CH3)3(g)", "rev-vdW-DF2": [3.1, 3.1, -13.4, -7.7, -3.8], "r²SCAN+rVV10": [3.61, 3.61, -18.8, -12.2, -7.6], "optB88-vdW": [2.94, 2.94, -11.6, -6.3, -2.5], "RPBE": [1.87, 1.87, -0.2, 3.1, 5.5], "log10_prefactor": 19.6}], "N(CH3)2*": [{"step": "N(CH3)2* → CH3NCH2* + H*", "values": "as above"}], "CH3*": [{"step": "CH3* → CH2* + H*", "rev-vdW-DF2": [-0.08, 0.7, 6.7, 7.8, 8.6], "r²SCAN+rVV10": [-0.08, 0.77, 6.0, 7.2, 8.1], "optB88-vdW": [-0.07, 0.77, 6.0, 7.2, 8.0], "RPBE": [-0.05, 0.77, 6.0, 7.2, 8.0], "bonds_at_the_saddle": "C–H 1.61 Å", "log10_prefactor": 13.9}, {"step": "CH3* → CH3(g)", "rev-vdW-DF2": [2.44, 2.44, -8.8, -4.5, -1.4], "r²SCAN+rVV10": [2.43, 2.43, -8.7, -4.4, -1.3], "optB88-vdW": [2.38, 2.38, -8.2, -3.9, -1.0], "RPBE": [1.88, 1.88, -2.9, 0.5, 2.8], "log10_prefactor": 17.0}]}, "the_precursor_alone": {"about": "One dose and purge of the precursor on the clean face at 400 °C, in rev-vdW-DF2's simulation.", "gases_given_off_less_taken_up_per_nm2": {"H2(g)": 17, "N2(g)": 2.8, "Mo(N(CH3)2)4(g)": -1.5, "CH3NCH2(g)": 0.35}, "left_on_each_nm2": {"C2*": 5.7, "Mo*": 0.97, "N*": 0.13, "C*": 0.051}, "one_of_its_routes": "Mo(N(CH3)2)4(g) → Mo(s) + 12 H2(g) + 2 N2(g) + 4 C2*", "steps": [{"step": "Mo(N(CH3)2)4(g) → Mo(N(CH3)2)4*", "values": "as above"}, {"step": "Mo(N(CH3)2)4* → Mo(N(CH3)2)3* + N(CH3)2*", "values": "as above"}, {"step": "Mo(N(CH3)2)3* → Mo(N(CH3)2)2* + N(CH3)2*", "values": "as above"}, {"step": "Mo(N(CH3)2)2* → Mo(CH3NCH2)(N(CH3)2)* + H*", "values": "as above"}, {"step": "Mo(CH3NCH2)(N(CH3)2)* → Mo(N(CH3)2)* + CH3NCH2*", "values": "as above"}, {"step": "Mo(N(CH3)2)* → Mo(CH3NCH2)* + H*", "values": "as above"}, {"step": "Mo(CH3NCH2)* → Mo* + CH3NCH2*", "values": "as above"}, {"step": "N(CH3)2* → CH3NCH2* + H*", "times": "2", "values": "as above"}, {"step": "CH3NCH2* → CH3NCH* + H*", "times": "4", "rev-vdW-DF2": [-0.12, 0.51, 9.1, 9.9, 10.4], "r²SCAN+rVV10": [-0.21, 0.52, 9.0, 9.8, 10.3], "optB88-vdW": [-0.04, 0.55, 8.7, 9.5, 10.1], "RPBE": [0.03, 0.49, 9.3, 10.1, 10.5], "bonds_at_the_saddle": "C–H 1.62 Å", "log10_prefactor": 14.3}, {"step": "CH3NCH* → CH3NC* + H*", "times": "4", "rev-vdW-DF2": [-0.39, 0.32, 10.4, 10.8, 11.1], "r²SCAN+rVV10": [-0.42, 0.34, 10.2, 10.7, 11.0], "optB88-vdW": [-0.38, 0.37, 9.9, 10.4, 10.8], "RPBE": [-0.42, 0.34, 10.2, 10.7, 11.0], "bonds_at_the_saddle": "C–H 1.44 Å", "log10_prefactor": 13.7}, {"step": "CH3NC* → CH2NC* + H*", "times": "4", "rev-vdW-DF2": [-0.07, 0.69, 6.4, 7.5, 8.2], "r²SCAN+rVV10": [-0.15, 0.68, 6.6, 7.6, 8.3], "optB88-vdW": [-0.03, 0.78, 5.5, 6.7, 7.6], "RPBE": [0.06, 0.85, 4.8, 6.1, 7.1], "bonds_at_the_saddle": "C–H 1.49 Å", "log10_prefactor": 13.6}, {"step": "CH2NC* → CHNC* + H*", "times": "4", "rev-vdW-DF2": [-0.32, 0.39, 10.1, 10.6, 10.9], "r²SCAN+rVV10": [-0.38, 0.38, 10.1, 10.6, 11.0], "optB88-vdW": [-0.3, 0.44, 9.6, 10.1, 10.6], "RPBE": [-0.4, 0.35, 10.5, 10.9, 11.2], "bonds_at_the_saddle": "C–H 1.51 Å", "log10_prefactor": 14.0}, {"step": "CHNC* → CN* + CH*", "times": "4", "rev-vdW-DF2": [-0.98, 0.66, 6.6, 7.7, 8.6], "r²SCAN+rVV10": [-1.08, 0.63, 6.9, 8.0, 8.8], "optB88-vdW": [-0.92, 0.7, 6.1, 7.3, 8.2], "RPBE": [-0.73, 0.83, 4.8, 6.2, 7.3], "bonds_at_the_saddle": "N–C 1.79 Å", "log10_prefactor": 13.5}, {"step": "CN* → C* + N*", "times": "4", "rev-vdW-DF2": [-0.18, 0.78, 5.0, 6.4, 7.4], "r²SCAN+rVV10": [-0.16, 0.86, 4.1, 5.7, 6.8], "optB88-vdW": [-0.2, 0.79, 5.0, 6.4, 7.4], "RPBE": [-0.17, 0.79, 4.9, 6.3, 7.3], "bonds_at_the_saddle": "C–N 1.98 Å", "log10_prefactor": 13.3}, {"step": "CH* → C* + H*", "times": "4", "rev-vdW-DF2": [0.03, 0.78, 6.3, 7.5, 8.4], "r²SCAN+rVV10": [-0.04, 0.78, 6.2, 7.5, 8.4], "optB88-vdW": [0.02, 0.84, 5.6, 7.0, 7.9], "RPBE": [0.0, 0.78, 6.3, 7.5, 8.4], "bonds_at_the_saddle": "C–H 1.49 Å", "log10_prefactor": 14.4}, {"step": "2 C* → C2*", "times": "4", "rev-vdW-DF2": [-0.78, 1.27, -0.8, 1.6, 3.3], "r²SCAN+rVV10": [-0.82, 1.28, -0.8, 1.6, 3.2], "optB88-vdW": [-0.76, 1.18, 0.2, 2.4, 4.0], "RPBE": [-0.76, 1.16, 0.5, 2.6, 4.2], "bonds_at_the_saddle": "C–C 3.21 Å", "log10_prefactor": 12.8}, {"step": "2 H* → H2*", "times": "12", "values": "as above"}, {"step": "H2* → H2(g)", "times": "12", "values": "as above"}, {"step": "2 N* → N2*", "times": "2", "rev-vdW-DF2": [1.75, 1.91, -6.9, -3.4, -0.9], "r²SCAN+rVV10": [1.78, 1.98, -7.8, -4.1, -1.5], "optB88-vdW": [1.78, 1.94, -7.2, -3.7, -1.1], "RPBE": [1.71, 1.89, -6.8, -3.3, -0.8], "bonds_at_the_saddle": "N–N 1.68 Å", "log10_prefactor": 13.3}, {"step": "N2* → N2(g)", "times": "2", "rev-vdW-DF2": [1.41, 1.41, 1.6, 4.1, 5.9], "r²SCAN+rVV10": [1.54, 1.54, 0.1, 2.9, 4.9], "optB88-vdW": [1.26, 1.26, 3.2, 5.4, 7.0], "RPBE": [0.43, 0.43, 12.0, 12.7, 13.1], "log10_prefactor": 16.5}, {"step": "Mo* → Mo(s)", "values": "as above"}]}, "by_thermodynamics": {"about": "Each reactant's most favourable overall reaction by itself or with the film, whatever its rate, among the calculated solids and this network's gases, by rev-vdW-DF2's free energy at 300 °C.", "Mo(N(CH3)2)4": {"reaction": "23 Mo(s) + Mo(N(CH3)2)4(g) → 8 Mo2C(s) + 4 Mo2N(s) + 12 H2(g)", "electronic energy, and free energy at 200, 300 and 400 °C with each gas at 1 bar, in eV": {"rev-vdW-DF2": [-6.61, -15.47, -16.73, -18.03], "r²SCAN+rVV10": [-4.98, -13.84, -15.09, -16.4], "optB88-vdW": [-6.14, -14.99, -16.25, -17.55], "RPBE": [-2.38, -11.24, -12.49, -13.79]}, "agreement": "The functionals agree on the sign at 300 °C, where they differ by up to 4.24 eV, or 28% of its mean size."}, "Al(CH3)3": {"reaction": "9 Mo(s) + Al(CH3)3(g) → Mo3Al(s) + 3 Mo2C(s) + 9/2 H2(g)", "electronic energy, and free energy at 200, 300 and 400 °C with each gas at 1 bar, in eV": {"rev-vdW-DF2": [-1.52, -3.78, -4.08, -4.39], "r²SCAN+rVV10": [-1.05, -3.31, -3.6, -3.91], "optB88-vdW": [-1.21, -3.47, -3.77, -4.08], "RPBE": [-0.38, -2.64, -2.94, -3.25]}, "agreement": "The functionals agree on the sign at 300 °C, where they differ by up to 1.14 eV, or 32% of its mean size."}}, "decomposition_in_the_gas": {"method": "Single points in Gaussian bases in our DFT code, on PBE0-D3(BJ) structures, for the single steps that a search with the learned potential OrbMol-v2 found likeliest. Saddles have transition-state theory's rates, and bonds that break without one a ceiling, from rejoining at every collision. The rates are for 10 Pa of the vapour in 100 Pa of N2, and are forward ones alone, so less is lost where the products rejoin. Surfaces, chains and routes of several steps aren't counted, and can be far faster. Against 5 measured rates of silanes' and aluminium alkyls' eliminations at high pressure, the rates were off by a mean factor of 18.1 in ωB97M-V, 19.8 in PBE0-D3(BJ) and 86.0 in r²SCAN-D4. As free-energy barriers, in ωB97M-V, 8 differences between them of over 0.2 eV (0.68 on average) were 29% off, and 100% had the right sign. So ωB97M-V missed our pass mark (tenfold, with differences under 50% off and 85% right in sign). No transition metal's rate was checked, nor the slowing at low pressure. These rates aren't in the simulation.", "Mo(N(CH3)2)4": {"fastest_at_400_°C": "Mo(N(CH3)2)4 → Mo(N(CH3)2)3(CH3N) + CH3", "log10 of a ceiling on the calculated channels' forward rate per second at 200, 300 and 400 °C": {"ωB97M-V": [-1.0, 2.5, 5.1], "PBE0-D3(BJ)": [0.7, 4.1, 6.2], "r²SCAN-D4": [4.8, 6.6, 6.8], "ωB97M(2)": [0.7, 4.1, 6.2]}}, "Al(CH3)3": {"fastest_at_400_°C": "Al(CH3)3 → Al(CH3)2 + CH3", "log10 of a ceiling on the calculated channels' forward rate per second at 200, 300 and 400 °C": {"ωB97M-V": [-21.6, -14.8, -9.9], "PBE0-D3(BJ)": [-18.9, -12.6, -8.1], "r²SCAN-D4": [-17.6, -11.4, -7.1], "ωB97M(2)": [-21.1, -14.3, -9.6], "CCSD(T)": [-20.3, -13.7, -9.0]}}}}, "simulated_growth": {"about": "Simulated every 25 °C. Growth is the metal's atoms a nm² in the last cycle, and counts from 0.15. It's unlimited, as in chemical vapour deposition, if it's over 30 or if a dose of the precursor by itself still deposits over a quarter as much after 200 to 1,900 s of it, on the shared steps, which lack any traps or routes that this cycle's add. That deposit may then still be changing, by tenfold or more. What one reactant deposits otherwise is named at about that share, and etching is a net loss of the metal. Such rates assume an endless supply of gas. Self-limited growth needn't be saturated, since the cycle may clear the residues that stop a reactant by itself. A window is where growth is self-limited, the metal's share of the deposit is within 9 at.% of the film's, the precursor doesn't go on depositing with its residues, and no foreign solid is named. One is named only if it's favoured at the end of every dose (in unlimited growth, of the precursor's), among the elements and the incomplete set of compounds, nearly all binary, that were calculated. The face also has to hold over one atom a nm² of each of its foreign elements, even if only in whole ligands, so a solid may be favoured within a window too. Of several, the one that gains most for each of its atoms is named, though another may be more stable. All four functionals put every checked deposition from a halide, a carbonyl or RuO4 too far uphill, by about half of its enthalpy's mean size, so a lack of growth, or etching, may be false even where they agree.", "doubt": "The precursor's carbon has no sink in the model's main runs, so any that stays shuts the face, and limits the growth by assumption. A lack of deposition by the precursor alone, or a window's upper end, is therefore no sign that it's stable. In the other limit, if its carbon can also become graphite with no barrier, which may be too easy, the precursor alone first goes on depositing at 225 °C in rev-vdW-DF2. Only bare C atoms and chains become graphite, so any other fragments can jam the face, and delay that by over 100 K.", "rev-vdW-DF2": {"outcomes": {"50 to 450 °C": "no growth of Mo, with solid C favoured", "475 to 500 °C": "no growth of Mo, with solid C favoured; the co-reactant by itself, from the clean face, goes on depositing its own metal", "525 to 650 °C": "the cycles deposit an excess of the co-reactant's metal, with solid C favoured; the co-reactant by itself, from the clean face, goes on depositing its own metal"}, "°C": [100, 150, 200, 250, 300, 350, 400], "Mo in a cycle": [0, 0, 0, 0, 0, 0, 0], "Al in a cycle": [0, 0, 0, 0, 0, 0.0056, 0.052], "Mo from the precursor alone, with no sink for its carbon": [0, 0, 0.0052, 0.016, 0.0051, 0, 0], "Mo from the precursor alone, if its residues can form solids, and its carbon graphite, with no barrier": [0.013, 0.007, 0.056, 0.54, 3.3, 11, 14], "still_changing_in_the_last_cycle": "475 to 650 °C", "C left in broken ligands by its first dose": [9.5, 8.7, 7.9, 7.2, 7.8, 10, 11], "at_400_°C_where_the_cycles_give_no_growth": {"left_on_each_nm2": {"Al*": 14, "Al(CH3)*": 6.9, "C2*": 6.5, "Mo*": 0.97}}}, "r²SCAN+rVV10": {"outcomes": {"50 to 200 °C": "no growth of Mo, with solid C favoured", "225 to 250 °C": "no growth of Mo, with solid AlN favoured", "275 to 375 °C": "no growth of Mo, with solid C favoured", "400 °C": "no growth of Mo, with solid C favoured; the co-reactant by itself, from the clean face, goes on depositing its own metal", "425 to 650 °C": "the cycles deposit an excess of the co-reactant's metal, with solid C favoured; the co-reactant by itself, from the clean face, goes on depositing its own metal"}, "°C": [100, 150, 200, 250, 300, 350, 400], "Mo in a cycle": [0, 0, 0, 0, 0, 0, 0], "Al in a cycle": [0, 0, 0, 0.01, 0.0097, 0.079, 0.51], "Mo from the precursor alone, with no sink for its carbon": [0, 0, 0, 0, 0.0067, 0, 0], "Mo from the precursor alone, if its residues can form solids, and its carbon graphite, with no barrier": [0.023, 0.0077, 0.015, 0.21, 1.6, 6.7, 12], "atoms from Al(CH3)3 alone, in one dose after a long exposure of the clean face": [0, 0, 0, 0, 0.0076, 0.052, 0.34], "still_changing_in_the_last_cycle": "450 to 650 °C", "C left in broken ligands by its first dose": [8.6, 8.6, 8.4, 7.8, 8.0, 9.1, 11], "at_400_°C_where_the_cycles_give_no_growth": {"left_on_each_nm2": {"Al*": 14, "Al(CH3)*": 7.5, "C2*": 6.0, "Mo*": 0.56}}}, "optB88-vdW": {"outcomes": {"50 to 425 °C": "no growth of Mo, with solid C favoured", "450 to 475 °C": "no growth of Mo, with solid C favoured; the co-reactant by itself, from the clean face, goes on depositing its own metal", "500 to 650 °C": "the cycles deposit an excess of the co-reactant's metal, with solid C favoured; the co-reactant by itself, from the clean face, goes on depositing its own metal"}, "°C": [100, 150, 200, 250, 300, 350, 400], "Mo in a cycle": [0, 0, 0, 0, 0, 0, 0], "Al in a cycle": [0, 0, 0, 0, 0, 0, 0.041], "Mo from the precursor alone, with no sink for its carbon": [0, 0, 0, 0.028, 0.012, 0, 0], "Mo from the precursor alone, if its residues can form solids, and its carbon graphite, with no barrier": [0.049, 0.044, 0.053, 0.33, 1.7, 9.3, 42], "still_changing_in_the_last_cycle": "525 to 650 °C", "C left in broken ligands by its first dose": [9.7, 9.0, 8.7, 7.3, 7.7, 9.5, 11], "at_400_°C_where_the_cycles_give_no_growth": {"left_on_each_nm2": {"Al*": 14, "Al(CH3)*": 6.8, "C2*": 6.2, "Mo*": 1.2}}}, "RPBE": {"outcomes": {"50 to 575 °C": "no growth of Mo, with solid C favoured", "600 to 650 °C": "no growth of Mo, with solid C favoured; the co-reactant by itself, from the clean face, goes on depositing its own metal"}, "°C": [100, 150, 200, 250, 300, 350, 400], "Mo in a cycle": [0, 0, 0, 0, 0, 0, 0], "Al in a cycle": [0, 0, 0, 0, 0, 0.022, 0.07], "Mo from the precursor alone, with no sink for its carbon": [0, 0, 0, 0, 0, 0, 0], "Mo from the precursor alone, if its residues can form solids, and its carbon graphite, with no barrier": [0, 0, 0, 0, 0, 0, 0], "still_changing_in_the_last_cycle": "400, 450 to 550 and 600 to 650 °C", "C left in broken ligands by its first dose": [3.7, 2.8, 2.1, 1.5, 1.1, 0.78, 0.59], "at_400_°C_where_the_cycles_give_no_growth": {"left_on_each_nm2": {"Al*": 14, "Al(CH3)*": 6.7, "C2*": 5.8, "Mo*": 1.9}}}, "rev-vdW-DF2, if every adsorbate crowds every other": {"50 °C": "no growth of Mo, with solid C favoured", "75 °C": "no growth of Mo, with solid AlN favoured", "100 to 150 °C": "no growth of Mo, with solid C favoured", "175 °C": "no growth of Mo, with solid AlN favoured; the precursor by itself deposits more if its residues can form MoC", "200 to 650 °C": "no growth of Mo, with solid C favoured; the precursor by itself deposits more if its residues can form MoC"}}, "one_simulated_cycle": {"about": "Cycle 100 of rev-vdW-DF2's simulation at 400 °C, on each nm². Only the largest amounts are given.", "doses": [{"dose": "Mo(N(CH3)2)4", "gases_given_off_less_taken_up": {"CH3(g)": 0.043}, "left_after_its_purge": {"Al*": 14, "Al(CH3)*": 6.8, "C2*": 6.5, "Mo*": 0.97}}, {"dose": "Al(CH3)3", "gases_given_off_less_taken_up": {"CH3(g)": 0.1, "Al(CH3)3(g)": -0.052}, "left_after_its_purge": {"Al*": 14, "Al(CH3)*": 6.9, "C2*": 6.5, "Mo*": 0.97}}]}, "simulated_window_up_to_400_°C": {"rev-vdW-DF2": "none", "r²SCAN+rVV10": "none", "optB88-vdW": "none", "RPBE": "none", "agreement": "No functional has one.", "rev-vdW-DF2, if every adsorbate crowds every other": "none", "rev-vdW-DF2, if the steps whose tops weren't found have no barrier": "none"}}